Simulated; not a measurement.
{"material": "Pnma NiSi(001) on P6₃/mmc Ti₂AlC(0001)", "family": "joints between two conductors", "design": {"substrate": "Ti2AlC", "film": "NiSi", "fit": 1}, "method": "One abrupt interface between two stoichiometric slabs in vacuum, at 0 K, with the film strained to the substrate. Indices are on the axes of each space group's standard setting. Each crystal was relaxed beforehand in r²SCAN+rVV10 in VASP. The learned potential PET-MAD ranked its faces and endings, and with D3 chose the arrangement, and but for magnetic metals and some other magnets set the film's thinning and inner displacements and each slab's far face, which DFT holds as they are. r²SCAN+rVV10 in our DFT code (PAW, 480 eV, dipole correction) relaxed up to 6 Å on each side of the interface, and the same atoms of each slab alone, for up to three pairs of endings. The values are those of the pair with the highest work of separation less the cost of its two cuts, which is the potential's less what the bare slabs gain in DFT.", "check_against_measurements": {"summary": "The works were compared with published values for 30 pairs. The 6 pairs of solid elements, whose values rest on estimated surface energies, were 0.27 J/m² off (root mean square), but the 24 of a metal on a carbide, nitride or boride, mostly measured as liquid drops and then raised by 28% (the median by which the solid metals' calculated surface energies exceed their liquids' measured surface tensions), were 1.3 J/m² too high on average, and their differences hardly beat predicting none (1.15 against 1.26 J/m²). The work functions of 41 faces, nearly all of elements, were 0.31 eV off, and 0.11 eV too low on average. Works between other compounds, and the distance, are unchecked. About a fifth of the library was added after this comparison: most of its magnets, ordered alloys and semimetals, every crystal of over 24 atoms, and those with Pr, Nd or a noble gas.", "properties": {"work of separation": {"bar": "missed, with an error in a change of 1.18 J/m², against a bar of 0.45 and 1.44 for predicting no change", "least_change_taken_as_resolved": "1.45 J/m²"}, "contact potential": {"bar": "missed, with an error in a change of 0.41 eV, against a bar of 0.30 and 0.82 for predicting no change", "least_change_taken_as_resolved": "0.45 eV"}}}, "warnings": ["Nothing tests how far the two crystals would react in time, or whether this interface could be grown. Other faces, endings or oxygen contents can give very different values."], "substrate": {"formula": "Ti2AlC", "space_group": "P6_3/mmc", "lattice_lengths_A": [3.052, 3.052, 13.682], "face": "(0001)", "cells_in_the_ending": 1, "outer_planes_before_relaxing": "Ti, C at 1.1 Å, Ti at 2.3 Å", "on_the_relaxed_bare_face": "each element's outermost atom lies at a depth of 0.0 Å for Ti, 1.1 Å for C and 4.6 Å for Al", "bare_work_function_eV": 4.82}, "film": {"formula": "NiSi", "space_group": "Pnma", "lattice_lengths_A": [5.109, 3.329, 5.567], "face": "(001)", "cells_in_the_ending": 1, "outer_planes_before_relaxing": "Si, Ni at 0.6 Å, Ni at 1.3 Å, Si at 1.9 Å", "on_the_relaxed_bare_face": "each element's outermost atom lies at a depth of 0.0 Å for Si and 0.7 Å for Ni", "note": "The lattice lengths are the unstrained crystal's, and the bare levels the strained film's.", "bare_work_function_eV": 4.7}, "fit": "5 cells of NiSi(001) on 10 of Ti₂AlC(0001), with [1-20] along [5-4-10], in 80.7 Å² and 180 atoms; the film is strained by −1.4% and −3.8% in the plane and +3.4% along its normal", "values": {"work_of_separation_J_per_m2": 4.34, "shortest_distance_across_A": 2.37, "contact_potential_eV": -0.12}, "standard_errors": {}, "definitions": {"work_of_separation_J_per_m2": "The energy to part the interface into two relaxed slabs, with the film still strained.", "shortest_distance_across_A": "The shortest distance between an atom of the substrate and one of the film.", "contact_potential_eV": "The film's work function less the substrate's, on the bare faces that join."}, "search": ["the learned potential PET-MAD, with D3's dispersion, relaxed 32 placings of 2 pairs of endings, and has a work of separation of 4.77 J/m² for this one", "Ti₂AlC ends, before relaxing and in one cell of its face, in Ti, C at 1.1 Å, Ti at 2.3 Å", "NiSi ends, before relaxing and in one cell of its face, in Si, Ni at 0.6 Å, Ni at 1.3 Å, Si at 1.9 Å"], "other_endings": [], "bonding": "shortest distance across 2.37 Å (Si–Ti, the film's atom first); contacts within 1.17 times their covalent radii and 0.7 Å of both atoms' shortest: Si–Ti 18.6 per nm² at 2.37–3.07 Å, Ni–Ti 18.6 per nm² at 2.55–3.31 Å", "structure": {"cell_A": [[-1.526, 7.929, 0.0], [-9.156, -5.286, 0.0], [0.0, 0.0, 40.32]], "symbols": "Al Ti C Ti Al Ti C Ti Al Ti C Ti Al Ti C Ti Al Ti C Ti Al Ti C Ti Al Ti C Ti Al Ti C Ti Al Ti C Ti Al Ti C Ti Al Ti C Ti Al Ti C Ti Al Ti C Ti Al Ti C Ti Al Ti C Ti Al Ti C Ti Al Ti C Ti Al Ti C Ti Al Ti C Ti Al Ti C Ti Si Ni Ni Si Si Ni Ni Si Si Ni Ni Si Si Ni Ni Si Si Ni Ni Si Si Ni Ni Si Si Ni Ni Si Si Ni Ni Si Si Ni Ni Si Si Ni Ni Si Si Ni Ni Si Si Ni Ni Si Si Ni Ni Si Si Ni Ni Si Si Ni Ni Si Si Ni Ni Si Si Ni Ni Si Si Ni Ni Si Si Ni Ni Si Si Ni Ni Si Si Ni Ni Si Si Ni Ni Si Si Ni Ni Si Si Ni Ni Si Si Ni Ni Si", "substrate_atoms": 80, "positions_from_the_learned_potential_A": [[-7.62, -0.88, 6.96], [-6.1, -1.76, 9.2], [-7.63, -2.64, 10.36], [-7.63, -0.88, 11.51], [-6.1, -1.76, 13.75], [-7.64, -0.9, 15.99], [-7.63, -2.63, 17.18], [-6.09, -1.76, 18.29], [-9.15, 1.76, 6.96], [-7.63, 0.88, 9.2], [-9.15, -0.0, 10.36], [-9.15, 1.76, 11.51], [-7.63, 0.88, 13.75], [-9.16, 1.75, 15.97], [-9.2, -0.02, 17.1], [-7.68, 0.82, 18.16], [-4.57, -0.88, 6.96], [-4.58, 6.17, 9.2], [-6.1, 5.29, 10.36], [-4.58, -0.88, 11.51], [-3.05, -1.76, 13.75], [-4.55, -0.89, 16.03], [-6.1, 5.27, 17.19], [-3.11, -1.75, 18.41], [-6.1, 1.76, 6.96], [-4.58, 0.88, 9.2], [-6.1, -0.0, 10.36], [-6.1, 1.76, 11.51], [-4.58, 0.88, 13.75], [-6.09, 1.76, 16.0], [-6.09, -0.02, 17.12], [-4.62, 0.88, 18.33], [-7.62, 4.4, 6.96], [-6.1, 3.52, 9.2], [-7.63, 2.64, 10.36], [-7.63, 4.4, 11.51], [-6.1, 3.52, 13.75], [-7.61, 4.4, 16.03], [-7.62, 2.62, 17.13], [-6.09, 3.44, 18.38], [-3.05, 1.76, 6.96], [-1.52, 0.88, 9.2], [-3.05, -0.0, 10.36], [-3.05, 1.76, 11.51], [-1.53, 0.88, 13.75], [-3.05, 1.75, 16.02], [-3.05, 0.01, 17.21], [-1.45, 0.92, 18.27], [-4.57, 4.4, 6.96], [-3.05, 3.52, 9.2], [-4.58, 2.64, 10.36], [-4.58, 4.4, 11.51], [-3.05, 3.52, 13.75], [-4.59, 4.41, 16.04], [-4.58, 2.64, 17.16], [-3.02, 3.52, 18.29], [-9.15, -3.53, 6.96], [-9.15, 3.52, 9.2], [-10.68, 2.64, 10.36], [-9.15, -3.52, 11.51], [-7.63, -4.41, 13.75], [-9.14, -3.51, 16.0], [-10.65, 2.65, 17.1], [-9.11, 3.53, 18.24], [-1.52, 4.4, 6.96], [-9.15, -1.76, 9.2], [-1.52, 2.64, 10.36], [-1.52, 4.4, 11.51], [-9.16, -1.76, 13.75], [-1.55, 4.4, 16.01], [-1.5, 2.65, 17.09], [-9.14, -1.73, 18.36], [-3.05, 7.05, 6.96], [-1.52, 6.17, 9.2], [-3.05, 5.29, 10.36], [-3.05, 7.05, 11.51], [-1.53, 6.17, 13.75], [-1.54, -0.88, 16.04], [-3.08, 5.29, 17.18], [-1.54, 6.18, 18.29], [-3.29, 0.73, 33.36], [-5.52, 0.68, 32.78], [-7.22, -1.2, 32.12], [-4.97, -1.12, 31.55], [-4.97, 1.29, 30.61], [-2.7, 1.38, 29.94], [-4.39, -0.48, 29.31], [-6.65, -0.57, 28.63], [-3.29, 0.73, 27.77], [-5.56, 0.64, 27.1], [-7.24, -1.21, 26.43], [-4.97, -1.12, 25.77], [-4.98, 1.29, 24.87], [-2.67, 1.35, 24.25], [-4.35, -0.53, 23.67], [-6.71, -0.52, 22.99], [-3.22, 0.59, 22.16], [-5.41, 0.75, 21.8], [-7.15, -0.98, 20.66], [-4.75, -0.8, 20.33], [-6.65, -2.97, 33.36], [-8.88, -3.02, 32.78], [-1.42, 0.39, 32.12], [-9.86, 3.11, 31.55], [-8.32, -2.41, 30.61], [-6.06, -2.32, 29.94], [-7.74, -4.18, 29.31], [-0.85, 1.02, 28.63], [-6.65, -2.97, 27.77], [-8.91, -3.06, 27.1], [-1.44, 0.37, 26.43], [-9.85, 3.11, 25.77], [-8.35, -2.39, 24.86], [-6.08, -2.32, 24.24], [-7.71, -4.18, 23.55], [-0.79, 1.03, 22.86], [-6.7, -2.79, 22.04], [-8.71, -3.28, 21.15], [-1.64, 0.33, 20.74], [-10.23, 2.59, 20.23], [-2.38, 6.55, 33.36], [-3.08, -1.44, 32.78], [-6.31, 4.62, 32.12], [-4.06, 4.69, 31.55], [-2.52, -0.83, 30.61], [-1.78, 7.2, 29.94], [-3.47, 5.34, 29.31], [-5.74, 5.24, 28.63], [-2.37, 6.55, 27.77], [-3.12, -1.48, 27.1], [-6.32, 4.6, 26.43], [-4.05, 4.7, 25.77], [-2.45, -0.87, 24.88], [-1.68, 7.14, 24.14], [-3.41, 5.29, 23.56], [-5.75, 5.25, 22.9], [-2.23, 6.5, 21.93], [-2.93, -1.65, 21.42], [-6.51, 4.89, 20.64], [-4.38, 4.36, 20.25], [-5.73, 2.85, 33.36], [-7.96, 2.79, 32.78], [-9.66, 0.92, 32.12], [-7.41, 0.99, 31.55], [-7.41, 3.4, 30.61], [-5.14, 3.49, 29.94], [-6.83, 1.64, 29.31], [-9.09, 1.54, 28.63], [-5.73, 2.85, 27.77], [-8.0, 2.75, 27.1], [-9.68, 0.9, 26.43], [-7.41, 1.0, 25.77], [-7.43, 3.42, 24.92], [-5.17, 3.49, 24.18], [-6.87, 1.72, 23.6], [-9.01, 1.56, 22.7], [-5.87, 2.98, 21.88], [-8.16, 3.02, 21.13], [-9.18, 0.68, 20.53], [-6.83, 1.36, 20.31], [-9.09, -0.85, 33.36], [-2.16, 4.38, 32.78], [-3.87, 2.5, 32.12], [-1.61, 2.58, 31.55], [-1.61, 4.99, 30.61], [-8.5, -0.21, 29.94], [-1.03, 3.22, 29.31], [-3.29, 3.13, 28.63], [-9.09, -0.85, 27.77], [-2.2, 4.34, 27.1], [-3.88, 2.49, 26.43], [-1.61, 2.58, 25.77], [-1.64, 4.97, 24.93], [-8.58, -0.15, 24.21], [-1.08, 3.25, 23.56], [-3.33, 3.07, 22.85], [-9.12, -1.08, 21.86], [-2.33, 4.38, 21.3], [-3.77, 2.25, 20.68], [-1.54, 2.57, 20.26]], "relaxed_positions_A": [[-7.62, -0.88, 6.96], [-6.1, -1.76, 9.2], [-7.63, -2.64, 10.36], [-7.63, -0.88, 11.51], [-6.1, -1.76, 13.75], [-7.63, -0.91, 16.0], [-7.63, -2.64, 17.21], [-6.1, -1.77, 18.32], [-9.15, 1.76, 6.96], [-7.63, 0.88, 9.2], [-9.15, -0.0, 10.36], [-9.15, 1.76, 11.51], [-7.63, 0.88, 13.75], [-9.16, 1.75, 15.99], [-9.21, -0.02, 17.13], [-7.67, 0.8, 18.18], [-4.57, -0.88, 6.96], [-4.58, 6.17, 9.2], [-6.1, 5.29, 10.36], [-4.58, -0.88, 11.51], [-3.05, -1.76, 13.75], [-4.56, -0.89, 16.04], [-6.1, 5.26, 17.19], [-3.11, -1.77, 18.42], [-6.1, 1.76, 6.96], [-4.58, 0.88, 9.2], [-6.1, -0.0, 10.36], [-6.1, 1.76, 11.51], [-4.58, 0.88, 13.75], [-6.08, 1.75, 16.01], [-6.08, -0.03, 17.15], [-4.62, 0.88, 18.38], [-7.62, 4.4, 6.96], [-6.1, 3.52, 9.2], [-7.63, 2.64, 10.36], [-7.63, 4.4, 11.51], [-6.1, 3.52, 13.75], [-7.61, 4.4, 16.03], [-7.61, 2.61, 17.15], [-6.1, 3.45, 18.38], [-3.05, 1.76, 6.96], [-1.52, 0.88, 9.2], [-3.05, -0.0, 10.36], [-3.05, 1.76, 11.51], [-1.53, 0.88, 13.75], [-3.05, 1.75, 16.05], [-3.06, 0.01, 17.24], [-1.46, 0.9, 18.31], [-4.57, 4.4, 6.96], [-3.05, 3.52, 9.2], [-4.58, 2.64, 10.36], [-4.58, 4.4, 11.51], [-3.05, 3.52, 13.75], [-4.59, 4.41, 16.05], [-4.57, 2.63, 17.18], [-3.02, 3.51, 18.31], [-9.15, -3.53, 6.96], [-9.15, 3.52, 9.2], [-10.68, 2.64, 10.36], [-9.15, -3.52, 11.51], [-7.63, -4.41, 13.75], [-9.14, -3.52, 16.03], [-10.65, 2.64, 17.13], [-9.08, 3.51, 18.28], [-1.52, 4.4, 6.96], [-9.15, -1.76, 9.2], [-1.52, 2.64, 10.36], [-1.52, 4.4, 11.51], [-9.16, -1.76, 13.75], [-1.55, 4.4, 16.02], [-1.5, 2.65, 17.12], [-9.14, -1.72, 18.39], [-3.05, 7.05, 6.96], [-1.52, 6.17, 9.2], [-3.05, 5.29, 10.36], [-3.05, 7.05, 11.51], [-1.53, 6.17, 13.75], [-1.54, -0.88, 16.06], [-3.08, 5.29, 17.2], [-1.54, 6.17, 18.32], [-3.29, 0.76, 33.41], [-5.52, 0.7, 32.83], [-7.22, -1.18, 32.17], [-4.97, -1.1, 31.6], [-4.96, 1.31, 30.66], [-2.7, 1.4, 29.99], [-4.38, -0.46, 29.36], [-6.65, -0.55, 28.68], [-3.29, 0.75, 27.82], [-5.55, 0.66, 27.15], [-7.23, -1.19, 26.49], [-4.97, -1.1, 25.82], [-4.99, 1.31, 24.94], [-2.7, 1.4, 24.3], [-4.37, -0.5, 23.72], [-6.73, -0.49, 23.02], [-3.27, 0.61, 22.2], [-5.45, 0.73, 21.77], [-7.17, -0.91, 20.66], [-4.75, -0.85, 20.36], [-6.65, -2.94, 33.41], [-8.87, -3.0, 32.83], [-1.42, 0.41, 32.17], [-9.85, 3.13, 31.6], [-8.32, -2.39, 30.66], [-6.05, -2.3, 29.99], [-7.74, -4.16, 29.36], [-0.85, 1.04, 28.68], [-6.64, -2.95, 27.82], [-8.91, -3.04, 27.15], [-1.43, 0.39, 26.49], [-9.85, 3.13, 25.82], [-8.35, -2.36, 24.92], [-6.09, -2.28, 24.28], [-7.74, -4.12, 23.59], [-0.83, 1.01, 22.91], [-6.71, -2.74, 22.04], [-8.76, -3.25, 21.24], [-1.69, 0.33, 20.78], [-10.29, 2.66, 20.21], [-2.37, 6.57, 33.41], [-3.07, -1.41, 32.83], [-6.3, 4.64, 32.17], [-4.05, 4.72, 31.6], [-2.52, -0.81, 30.66], [-1.78, 7.22, 29.99], [-3.47, 5.36, 29.36], [-5.73, 5.27, 28.68], [-2.37, 6.57, 27.82], [-3.11, -1.46, 27.15], [-6.32, 4.62, 26.49], [-4.05, 4.72, 25.82], [-2.46, -0.83, 24.92], [-1.67, 7.15, 24.19], [-3.43, 5.33, 23.6], [-5.76, 5.27, 22.94], [-2.21, 6.52, 21.95], [-2.91, -1.68, 21.44], [-6.49, 4.86, 20.68], [-4.38, 4.35, 20.24], [-5.73, 2.87, 33.41], [-7.96, 2.81, 32.83], [-9.66, 0.94, 32.17], [-7.41, 1.02, 31.6], [-7.4, 3.42, 30.66], [-5.14, 3.52, 29.99], [-6.82, 1.66, 29.36], [-9.09, 1.57, 28.68], [-5.73, 2.87, 27.82], [-8.0, 2.77, 27.15], [-9.67, 0.92, 26.49], [-7.41, 1.02, 25.82], [-7.44, 3.45, 24.94], [-5.15, 3.51, 24.23], [-6.85, 1.73, 23.65], [-9.0, 1.61, 22.77], [-5.84, 2.97, 21.93], [-8.2, 3.08, 21.19], [-9.21, 0.77, 20.57], [-6.92, 1.43, 20.34], [-9.09, -0.83, 33.41], [-2.16, 4.4, 32.83], [-3.86, 2.52, 32.17], [-1.61, 2.6, 31.6], [-1.61, 5.01, 30.66], [-8.49, -0.18, 29.99], [-1.03, 3.24, 29.36], [-3.29, 3.15, 28.68], [-9.09, -0.83, 27.82], [-2.2, 4.36, 27.15], [-3.88, 2.51, 26.49], [-1.61, 2.6, 25.82], [-1.63, 4.97, 24.95], [-8.59, -0.11, 24.26], [-1.03, 3.25, 23.58], [-3.31, 3.11, 22.89], [-9.14, -1.03, 21.84], [-2.35, 4.4, 21.31], [-3.77, 2.26, 20.72], [-1.56, 2.58, 20.28]], "largest_force_eV_per_A": 0.029}, "run_times": ["structure search with the learned potential PET-MAD and D3 (180 atoms): 245 s on 16 vCPUs (AMD EPYC).", "r²SCAN+rVV10 relaxation of a slab in our DFT code, 3 runs (80 to 180 atoms): 91 to 553 s each on 16 vCPUs (Intel Xeon).", "r²SCAN+rVV10 single point of a slab in our DFT code, 3 runs (80 to 180 atoms): 68 to 339 s each on 16 vCPUs (Intel Xeon)."]}